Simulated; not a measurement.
{"formula": "WO3", "space_group": "P-42_1m", "property": "Pockels effect", "method": {"name": "r²SCAN perturbation theory for χ⁽²⁾, the Raman tensors, the Born charges and the vibrations at Γ, in a clamped cell at 0 K and at low optical frequency", "program": "The DFT code, with our own scripts for combining those by Veithen, Gonze and Ghosez's formula", "known_error": "In our tests of χ⁽²⁾, from which the electrons' part follows, on 17 crystals with gaps over 1.5 eV in r²SCAN, a main entry was typically 15% from the one measured with infrared light and at worst 3 times it, in NaNO₂, and small entries were far rougher."}, "notes": ["The electrons' response keeps r²SCAN's own gap, which is about 1.6 eV on its k-mesh, though a mesh can miss the band edges. The electrons' part of r doesn't rest on the vibrations, and is given for its own best directions.", "The values leave out spin–orbit coupling.", "The remaining notes are on the crystal's structure and ground state.", "The gap in r²SCAN is typically 20 to 30% too narrow, by our tests."], "values": {"largest_r_pm_per_V": null, "largest_n3r_pm_per_V": null, "largest_n3r_over_the_permittivity_along_the_field_pm_per_V": null, "largest_electrons_part_pm_per_V": 0.08, "refractive_indices_for_light_polarised": {"across c": 2.336, "along c": 2.141}}, "measured": ["Measured on WO3 (P21/c): refractive index 2.5 (single crystal, 298 K, mean of principal indices, modified Chaulnes method).", "Measured on WO3 (P21/c): refractive index 2.3."], "structure": {"cell": {"a": 7.563, "c": 3.901}, "sites": [["W", "4e", 0.2309, 0.7309, 0.0598], ["O", "4e", 0.2438, 0.7438, 0.5093], ["O", "8f", 0.0057, 0.2509, 0.005]], "relaxed_in": "r²SCAN", "starting_structure": "a calculated one from the Materials Project"}, "ground_state": {"method": "r²SCAN", "program": "dft", "energy_above_hull_meV_per_atom": 0, "magnetic_order": "none"}, "notes_on_the_results": {"notes": ["No r is given. A vibration at Γ is imaginary, at 55i cm⁻¹, so in r²SCAN the crystal would distort, unless zero-point motion or heat holds it. The ions' response is given only at a minimum. That vibration's kinetic energy is 99% O. Moving the atoms along the vibration at 55i cm⁻¹ would lower the space group to P2_12_12."]}, "run_times": {"this_property": ["r²SCAN DFPT Raman tensors and χ⁽²⁾ with their ground state (16 atoms, 54 k-points, 360-point k-mesh for the field's response in a reduced basis): 11 min on 16 vCPUs (Intel Xeon).", "r²SCAN DFPT Γ-point phonons, permittivity and Born charges with their ground state (16 atoms, 72 k-points, 360-point k-mesh for the field's response in a reduced basis): 3.1 min on 16 vCPUs (AMD EPYC).", "Together these used 3.7 vCPU-hours."]}}